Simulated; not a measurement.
{"formula": "Gd3AlVS7", "space_group": "P6_3", "property": "effective masses", "method": {"name": "r²SCAN without spin–orbit coupling or phonons, as the bare bands' conductivity masses, averaged over each edge's carriers at 300 K", "program": "The DFT code and BoltzTraP2 26.3.1", "known_error": "We have no test on magnets or on bands as narrow as its electrons', whose masses depend strongly on the functional, and whose real carriers often hop as small polarons."}, "notes": ["A carrier's mass is the harmonic mean over directions.", "The distance to the next band is the least at one k-point, among the states within 0.1 eV of the edge.", "The masses are averaged over magnetic domains.", "Spin–orbit coupling on its heavy atoms can change the masses markedly.", "The moments are held in their order, which a real crystal may have lost at 300 K. Another order, even of nearly the same energy, can halve or double a heavy mass.", "Coordinates of k are in the reciprocal axes of the conventional cell.", "The remaining notes are on the crystal's structure and ground state.", "r²SCAN can choose the wrong magnetic order, or give one to a crystal that really has none."], "caution": "Some of these results are doubtful; see the notes after them.", "structure": {"cell": {"a": 9.707, "c": 6.17}, "sites": [["Gd", "6c", 0.1535, 0.3782, 0], ["Al", "2b", "1/3", "2/3", 0.4246], ["V", "2a", 0, 0, 0.3363], ["S", "2b", "1/3", "2/3", 0.786], ["S", "6c", 0.1006, 0.2347, 0.5891], ["S", "6c", 0.0925, 0.5707, 0.273]], "relaxed_in": "r²SCAN", "starting_structure": "a calculated one from the Materials Project"}, "values": {"electron_mass_mₑ": 9.1, "electron_masses_by_direction_mₑ": {"in the ab plane": 37, "along c": 3.6}, "electron_density_of_states_mass_mₑ": 7.7, "effective_density_of_conduction_states_at_300_K_per_cm3": 5.3e+20, "conduction_bottom_at": "L", "distance_to_the_next_conduction_band_of_its_spin_eV": 0.01, "hole_mass_mₑ": 2.4, "hole_masses_by_direction_mₑ": {"in the ab plane": 12, "along c": 0.91}, "hole_density_of_states_mass_mₑ": 4.6, "effective_density_of_valence_states_at_300_K_per_cm3": 2.5e+20, "valence_top_at": "near k = (0.32, 0.34, 0.5)", "distance_to_the_next_valence_band_of_its_spin_eV": 0.26}, "ground_state": {"method": "r²SCAN", "program": "dft", "energy_above_hull_meV_per_atom": 0, "magnetic_order": "antiferromagnetic", "kind_of_order_is_decided_in_this_method": false}, "notes_on_the_results": {"notes": ["The valence band comes within 0.02 eV of its top at L too.", "The gap of these bands, 1.29 eV, is well under HSE06's, 2.40, but HSE06 can overstate the gaps of such compounds, so either may be the nearer.", "The remaining notes are on the crystal's structure and ground state.", "The magnetic order is undecided, since the lowest states are too close to rank with confidence.", "Without a U, the gap in r²SCAN of a compound with moments on an open d shell can be several times too narrow."]}, "run_times": {"this_property": ["r²SCAN single point with band energies, 6 runs (24 atoms, 96 k-points, spin-polarised): from 81 s (bands at 1 k-point) to 5.1 min (bands at 267 k-points) on 16 vCPUs (AMD EPYC), summing to 22 min.", "BoltzTraP2, band interpolation and Boltzmann transport (24 atoms, 50 bands, 595 irreducible k-points): 13 s on 4 vCPUs (AMD EPYC).", "Together these used 5.9 vCPU-hours."]}}